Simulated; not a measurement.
{"formula": "Pt5Au", "space_group": "P4/mmm", "property": "relaxed structure and formation energy", "method": {"name": "r²SCAN", "program": "dft", "known_error": "On alloys and other crystals with few anions or none in our tests, it missed measured formation enthalpies by 0.05 eV per atom and volumes by 1.5% on average. Its competing phases and elements may have used any of our builds. Put on one zero, their energies agreed within 0.13 meV per atom in nine of ten, but about one magnetic run in fifty ended in another state."}, "notes": ["A learned potential took the relaxation's first steps, and DFT finished it. No distortion of lower symmetry was looked for, except any that an order of spins or orbitals brings, so the crystal may be unstable against one.", "The hull is built from a list of measured and predicted phases of these elements, in the same method. Most of those were relaxed by a learned potential and then loosely by DFT, which in a few left the potential's cell as it was.", "In our tests the cohesive energies of 22 transition metals missed by 0.4 eV per atom on average, and a compound carries its elements' errors in proportion.", "The states at the Fermi level are averaged over about 0.1 eV.", "A label such as Pt1 counts that element's sites, in the structure's order.", "The formation energy is relative to fcc Pt and fcc Au.", "Our list of phases has no other structure of this formula, so none was compared.", "The calculation leaves out spin–orbit coupling, which is strong on Pt, and can change or remove the moments, and with them the order and any gap."], "caution": "Some of these results are doubtful; see the notes after them.", "structure": {"cell": {"a": 2.802, "c": 11.965}, "sites": [["Pt", "1a", 0, 0, 0], ["Pt", "2g", 0, 0, 0.3255], ["Pt", "2h", 0.5, 0.5, 0.1625], ["Au", "1d", 0.5, 0.5, 0.5]], "relaxed_in": "r²SCAN", "before_relaxation": {"source": "a calculated one from the Alexandria database", "space_group": "P4/mmm", "cell": {"a": 2.817, "c": 12.135}, "sites": [["Pt", "1a", 0, 0, 0], ["Pt", "2g", 0, 0, 0.3253], ["Pt", "2h", 0.5, 0.5, 0.1625], ["Au", "1d", 0.5, 0.5, 0.5]]}}, "values": {"formation_energy_eV_per_atom": 0.026, "energy_above_hull_meV_per_atom": 26, "cohesive_energy_eV_per_atom": 5.28, "band_gap_eV": 0.0, "states_at_fermi_level_per_eV_per_atom": 1.23, "unenhanced_sommerfeld_coefficient_mJ_per_K2_per_mol_of_atoms": 2.9, "density_g_per_cm3": 20.72, "volume_Å3_per_atom": 15.66, "magnetic_order": "ferromagnetic", "kind_of_order_is_decided_in_this_method": false, "net_moment_μB_per_formula_unit": 1.51, "dimensions_of_bonding": 3, "is_polar": false, "nearest_neighbours_Å": {"Pt–Pt": 2.78, "Au–Au": 2.8}, "neighbours": {"Pt1": "12 Pt (8 at 2.78 and 4 at 2.80 Å) [cuboctahedron]", "Pt2": "8 Pt (4 at 2.78 and 4 at 2.80 Å) and 4 Au at 2.88 Å [cuboctahedron]", "Pt3": "12 Pt (8 at 2.78 and 4 at 2.80 Å) [cuboctahedron]", "Au": "4 Au at 2.80 Å and 8 Pt at 2.88 Å [cuboctahedron]"}, "lowest_mixture_of_other_formulas": [{"formula": "Pt", "share_of_atoms": 0.833}, {"formula": "Au", "share_of_atoms": 0.167}], "energy_above_that_mixture_meV_per_atom": 26}, "notes_on_the_results": {"notes": ["The relaxed crystal is itself among the listed phases, one from Alexandria.", "The magnetic order is undecided, since the lowest states are too close to rank with confidence. DFT often gives a metal weak moments that the real one lacks, so this one's may not be real.", "Its bands and formation energy have no values with spin–orbit coupling, since the further runs for that didn't find the crystal's magnetic state again. Those runs have no gap, with the coupling or without it."]}, "run_times": {"relaxation_and_ground_state": ["The learned potential PET-MAD, first guess at the structure, which DFT may not use (6 atoms): 10 s on 4 vCPUs (Intel Xeon).", "r²SCAN single point, 65 runs: from 6 s (6 atoms, 324 k-points, light settings) to 62 s (12 atoms, 200 k-points, spin-polarised, light settings) on 4 vCPUs (AMD EPYC), summing to 30 min.", "r²SCAN single point, 8 runs (12 atoms, 200 k-points, spin-polarised, light settings): 11 to 15 s each on 16 vCPUs (AMD EPYC), summing to 1.7 min.", "r²SCAN relaxation, 4 runs (6 atoms): from 11 s (972 k-points, 4 steps) to 20 s (392 k-points, spin-polarised, 7 steps) on 16 vCPUs (AMD EPYC), summing to 63 s.", "r²SCAN single point with band energies (6 atoms, 972 k-points, bands at 238 k-points, spin-polarised): 17 s on 16 vCPUs (AMD EPYC).", "r²SCAN single point with density of states, 2 runs (6 atoms, 200 k-points, 1,600-point k-mesh for the density of states, spin-polarised): 22 to 23 s each on 4 vCPUs (AMD EPYC).", "r²SCAN+SOC single point with density of states (6 atoms, 200 k-points, 1,600-point k-mesh for the density of states): 20 s on 16 vCPUs (AMD EPYC).", "Together these used 2.9 vCPU-hours."]}}